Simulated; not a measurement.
{"formula": "Cs2LiIr(CN)6", "space_group": "Fm-3m", "property": "relaxed structure and formation energy", "method": {"name": "r²SCAN", "program": "dft", "known_error": "On compounds other than oxides and halides in our tests, it missed measured formation enthalpies by 0.06 eV per atom and volumes by 1.6% on average. Its competing phases and elements may have used one too. Put on one zero, their energies agreed within 0.13 meV per atom in nine of ten, but about one magnetic run in fifty ended in another state."}, "notes": ["A learned potential took the relaxation's first steps, and DFT finished it. No distortion of lower symmetry was looked for, except any that an order of spins or orbitals brings, so the crystal may be unstable against one.", "The values with spin–orbit coupling rest on a further run, with no atom moved. All the others leave it out.", "The hull is built from a list of measured and predicted phases of these elements, in the same method. Most of those were relaxed by a learned potential and then loosely by DFT, which in a few left the potential's cell as it was.", "In our tests the cohesive energies of 22 transition metals missed by 0.4 eV per atom on average, and a compound carries its elements' errors in proportion.", "Our list of phases has no other structure of this formula, so none was compared.", "The gap in r²SCAN is typically 20 to 30% too narrow, by our tests.", "With spin–orbit coupling a gap in r²SCAN is usually too narrow, so it needn't be nearer the real one than the gap without."], "structure": {"cell": {"a": 10.719}, "sites": [["Cs", "8c", 0.25, 0.25, 0.25], ["Li", "4a", 0, 0, 0], ["Ir", "4b", 0.5, 0.5, 0.5], ["C", "24e", 0.3127, 0, 0], ["N", "24e", 0.2043, 0, 0]], "relaxed_in": "r²SCAN", "before_relaxation": {"source": "a measured one from the Crystallography Open Database", "space_group": "Fm-3m", "cell": {"a": 10.72}, "sites": [["Cs", "8c", 0.25, 0.25, 0.25], ["Li", "4a", 0, 0, 0], ["Ir", "4b", 0.5, 0.5, 0.5], ["C", "24e", 0.3132, 0, 0], ["N", "24e", 0.2074, 0, 0]]}}, "values": {"formation_energy_eV_per_atom": -0.321, "energy_above_hull_meV_per_atom": 14, "cohesive_energy_eV_per_atom": 5.6, "band_gap_eV": 5.92, "gap_is_direct": false, "least_direct_gap_eV": 6.09, "density_g_per_cm3": 3.35, "volume_Å3_per_atom": 19.24, "magnetic_order": "none", "formation_energy_with_spin_orbit_eV_per_atom": -0.32, "band_gap_with_spin_orbit_eV": 5.71, "least_direct_gap_with_spin_orbit_eV": 5.85, "dimensions_of_bonding": 3, "is_polar": false, "nearest_neighbours_Å": {"C–N": 1.16, "Ir–C": 2.01, "Li–N": 2.19, "Cs–N": 3.82}, "neighbours": {"Cs": "12 N at 3.82 Å and 12 C at 3.85 Å", "Li": "6 N at 2.19 Å [LiN₆ octahedron]", "Ir": "6 C at 2.01 Å [IrC₆ octahedron]", "C": "1 N at 1.16 Å, 1 Ir at 2.01 Å (N–C–Ir 180°) and 4 Cs at 3.85 Å", "N": "1 C at 1.16 Å, 1 Li at 2.19 Å and 4 Cs at 3.82 Å"}, "lowest_mixture_of_other_formulas": [{"formula": "Cs3Ir(CN)6", "space_group": "Pbcn", "share_of_atoms": 0.667, "formation_energy_eV_per_atom": -0.322, "structure_is_by_analogy": true}, {"formula": "Li2CN2", "space_group": "I4/mmm", "share_of_atoms": 0.156, "formation_energy_eV_per_atom": -0.765, "structure_is_from": "the Materials Project"}, {"formula": "C", "share_of_atoms": 0.094}, {"formula": "N2", "space_group": "Pa-3", "share_of_atoms": 0.062, "formation_energy_eV_per_atom": -0.016, "structure_is_from": "the Materials Project"}, {"formula": "Ir", "share_of_atoms": 0.021}], "energy_above_that_mixture_meV_per_atom": 14}, "measured": ["Measured at an unlisted temperature: a = 10.720 Å (Ryan and Swanson, Inorganic Chemistry 13, 1681, 1974; COD 4343584). The relaxed volume is the same. In the measured cell, the relaxed fractional coordinates put every atom within 0.04 Å of its measured place.", "Measured: volume 19.25 Å³/atom (diffraction)."], "notes_on_the_results": {"notes": ["The formation energy is relative to bcc Cs, bcc Li, fcc Ir, graphite and N₂ molecules.", "The relaxed crystal is itself among the listed phases, one from the Materials Project, and the Materials Project or the COD lists a sample in its space group.", "No moments survive from a start with parallel spins.", "The band gap is indirect, from X to a point near k = (0.4, 0, 0). The least direct gap lies at a point near k = (0.67, 0, 0). Here k is in the reciprocal axes of the conventional cell."]}, "run_times": {"relaxation_and_ground_state": ["r²SCAN single point, 2 runs (16 atoms, 3×3×3 k-mesh): 6 s and 7 s (spin-polarised) on 4 vCPUs (AMD EPYC).", "r²SCAN relaxation (16 atoms, 3×3×3 k-mesh, 6 steps): 10 s on 4 vCPUs (AMD EPYC).", "r²SCAN relaxation (16 atoms, 5×5×5 k-mesh, 2 steps): 7 s on 16 vCPUs (AMD EPYC).", "r²SCAN single point with band energies, 2 runs (16 atoms, 3×3×3 k-mesh): 9 s (bands at 18 k-points) and 10 s (bands at 22 k-points) on 4 vCPUs (AMD EPYC).", "r²SCAN+SOC single point with band energies, 2 runs (16 atoms, 3×3×3 k-mesh): 6 s (bands at 9 k-points) and 6 s (with a search for the band edges over many further k-points) on 16 vCPUs (AMD EPYC).", "Together these used 7.9 vCPU-minutes."]}}